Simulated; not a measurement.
{"formula": "NbFeSb", "space_group": "F-43m", "property": "point defect", "of": {"defect": "Ge on Sb's site"}, "method": {"name": "r²SCAN supercell at one k-point, searched from several starting structures in PBEsol, corrected for its size, and set against HSE06's band edges", "program": "VASP 6.6.1, with our DFT code for the band edges and the permittivity, and pydefect 0.10.1 for the correction", "known_error": "Twenty-four acceptors' levels were 0.26 eV from measured ones on average, and mostly too deep; formation energies were 0.5 eV off for Schottky and Frenkel pairs, nearly all in halides, and a like calculation of neutral oxygen vacancies was 0.8 eV off."}, "notes": ["Charges from +1 to −1 were calculated, in a supercell of 48 atoms whose images lie 10.3 Å apart. There, at one mean-value k-point, away from Γ, VASP relaxed nine defect structures with PBEsol, and then, with r²SCAN, the best at each charge that the defect held. A relaxation stops, often at its first step in the second functional, once it is predicted to gain under 4 meV more in the first or 8 meV in the second, and that gain is counted. One that runs out of steps may have up to 50 meV left. The size correction (after Kumagai and Oba) uses a static permittivity of 41.", "This method can miss carriers that trap themselves on low-spin Co in its oxides, so it may miss one on Fe here, and a shallow level may in truth be deep.", "Only the nearest neighbours are listed, so longer bonds may be left out. HSE06 may make the gap of a non-magnetic compound of Fe far too wide, as it does pyrite's by over 1 eV, so levels may lie nearer one edge or both than is given. The edges' error also passes into the formation energies of charged states, and of those with a shallow or localised carrier."], "caution": "The crystal's structure or ground state is in some doubt; see the notes after the results.", "structure": {"cell": {"a": 5.925}, "sites": [["Nb", "4a", 0, 0, 0], ["Fe", "4c", 0.25, 0.25, 0.25], ["Sb", "4b", 0.5, 0.5, 0.5]], "relaxed_in": "r²SCAN", "starting_structure": "a calculated one from the Materials Project"}, "values": {"host_band_gap_eV": 1.26, "stable_charges": [0, -1], "transition_levels": [{"charges": "0/-1", "above_valence_band_eV": 0.01, "below_conduction_band_eV": 1.25, "kind": "shallow acceptor"}], "formation_energy_with_fermi_level_at_valence_band_top_eV": {"0": 1.24, "-1": 1.24}, "formation_energy_with_fermi_level_in_mid_gap_eV": 0.61, "growth_for_these_energies": {"favours_the_defect": "most", "chemical_potentials_from_elements_at_0_K_eV": {"Ge": -0.53, "Sb": -0.19}, "in_equilibrium_with": ["solid NbFeGe from our own calculations"]}}, "ground_state": {"method": "r²SCAN", "program": "our DFT code", "energy_above_hull_meV_per_atom": 0, "magnetic_order": "none"}, "notes_on_the_results": {"notes": ["Aligned by the mean electrostatic potential, HSE06's valence-band top lies 0.39 eV below r²SCAN's, and its conduction-band bottom 0.14 eV above r²SCAN's, whose gap is 0.73 eV with the supercell's settings. These values leave out spin–orbit coupling, which hardly changes the ground state's gap. Unless it is said below, a deep level stays put while those edges move, so its depth changes by that edge's shift.", "The level (0/−1) is shallow: no deeper state of its hole was found by a search that began in PBEsol, and a hydrogen-like model with a calculated band mass of 1.1 free-electron masses binds it by under 0.01 eV.", "At a charge of −1, it has 4 Fe at 2.53 Å and 6 Nb at 2.89 Å, where Sb had 4 Fe at 2.57 Å and 6 Nb at 2.96 Å.", "With the Fermi level less than 0.02 eV below the conduction-band bottom its energy is below zero, so it would form until it had pushed the Fermi level back.", "The remaining notes are on the crystal's structure and ground state.", "Without spin–orbit coupling, a narrow gap in r²SCAN of a compound of Sb, Te, Hg or Tl can be too wide as well as too narrow."]}, "run_times": {"this_property": ["Our DFT code, r²SCAN single point (3 atoms, 6×6×6 k-mesh): 4 s on 4 vCPUs (AMD EPYC).", "Our DFT code, HSE06 single point with band energies (3 atoms, 7×7×7 k-mesh, bands at 4 k-points): 35 s on 16 vCPUs (AMD EPYC).", "Our DFT code, r²SCAN single point with band energies (3 atoms, 7×7×7 k-mesh, bands at 4 k-points): 4 s on 4 vCPUs (AMD EPYC).", "Our DFT code, r²SCAN DFPT Γ-point phonons, permittivity and Born charges with their ground state (3 atoms, 432 k-points, further k-points of its own for the field's response): 15 s on 4 vCPUs (AMD EPYC).", "pydefect, finite-size charge corrections, 7 runs: 2 s each on 4 vCPUs (AMD EPYC), summing to 14 s.", "Its runs, timed or not, include those on the perfect crystal, and any on an element, but not those behind its hull of competing phases."]}}